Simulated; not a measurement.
{"formula": "LaAg2Si2", "space_group": "I4/mmm", "property": "surface energy and work function", "of": {"face": "(1 0 1)", "terminations": ["Ag, with Si at 0.56 Å beneath it as cut", "La, with Ag at 1.00 Å beneath it as cut"]}, "method": {"name": "r²SCAN on a slab", "program": "dft", "known_error": "In our r²SCAN tests, work functions were 0.2 eV too low on average and up to 0.7 (37 faces of 16 crystals), and five elements' mean surface energies within 21% of measurement; compounds' are untested."}, "notes": ["The surface stress is rough: in our test on one face of a metal, it went from 0.8 to 1.9 N/m with the mesh and the thickness.", "The cut breaks 16.2 La–Ag (3.42 Å), 16.2 La–Si (3.27 Å), 8.1 Ag–Ag (3.05 Å) and 8.1 Ag–Si (2.62 Å) bonds per nm², for the two new faces together.", "The slab's two sides differ, so its energy and stress are their means, and any pair of numbers is in the order of the terminations.", "The slab is bare and stoichiometric. A learned potential (PET-OMat) chose its cut and starting positions, from which r²SCAN relaxed it, with its middle held. A reconstruction may have been missed, and no other thickness was tried."], "structure": {"cell": {"a": 4.312, "c": 10.634}, "sites": [["La", "2a", 0, 0, 0], ["Ag", "4d", 0, 0.5, 0.25], ["Si", "4e", 0, 0, 0.39]], "relaxed_in": "r²SCAN", "starting_structure": "a measured one from the Crystallography Open Database", "slab": {"atoms": 20, "thickness_A": 16.0, "surface_cell": {"a": 4.31, "b": 6.13, "gamma": 110.6}}}, "values": {"mean_surface_energy_J_per_m2": 1.36, "work_function_eV": [4.57, 2.0], "mean_tensile_surface_stress_averaged_over_directions_N_per_m": 0.8, "outer_atoms_move_out_from_slab_middle_A": [{"Ag": -0.26}, {"La": -0.26}]}, "ground_state": {"method": "r²SCAN", "program": "dft", "energy_above_hull_meV_per_atom": 0, "magnetic_order": "none"}, "notes_on_the_results": {"notes": ["Another cut of this face gives 1.29 J/m²."]}, "run_times": {"this_property": ["The learned potential PET-OMat, first guess at the structure, which DFT may not use (5 atoms): 13 s on 4 vCPUs (AMD EPYC).", "The learned potential PET-OMat, screening and relaxations of candidate slabs, 3 runs (at most 112 atoms): from 28 s (1 face) to 1.8 min (12 faces) on 16 vCPUs, summing to 2.8 min.", "r²SCAN relaxation in a fixed cell, 5 runs (cell with vacuum): from 18 s (15 atoms, 81 k-points, 5 steps) to 59 s (40 atoms, 30 k-points, 5 steps) on 16 vCPUs (AMD EPYC), summing to 3.1 min.", "r²SCAN single point, 6 runs: from 18 s (10 atoms, 1,053 k-points) to 67 s (40 atoms, 63 k-points, cell with vacuum) on 16 vCPUs (AMD EPYC), summing to 4.2 min.", "r²SCAN single point, 4 runs: from 13 s (5 atoms, 13×13×13 k-mesh) to 78 s (5 atoms, 2,025 k-points) on 4 vCPUs (AMD EPYC), summing to 3.0 min.", "Together these used 2.9 vCPU-hours.", "These runs were for 5 cuts of its faces together."]}}